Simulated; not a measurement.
{"reaction": "CoCp(CO)(py) → CoCp(CO) + pyridine", "what": "Loss of py from carbonyl(cyclopentadienyl)(pyridine)cobalt as a neutral molecule, in the gas", "ligands": {"Cp": "cyclopentadienyl", "CO": "carbonyl", "py": "pyridine"}, "about": "Each species is calculated as one uncharged molecule in vacuum, in its lowest form found, whatever its form in a real solid, liquid or vapour. Molecules are chosen to fill series, and some have never been made.", "series": ["Loss of py from MCp(CO)(py) as a neutral molecule, in the gas", "Loss of L from CoCp(CO)L as a neutral molecule, in the gas"], "method": {"program": "The DFT code, in Gaussian basis sets, with all electrons and scalar relativity (X2C).", "structures": "Shapes, conformers and spins were searched with the learned potential OrbMol-v2. The lowest few of each spin were then relaxed in PBE0-D3(BJ), which also gave the harmonic vibrations. That used x2c-TZVPPall on C and H, and the energies' basis on other atoms.", "energies": "Single points on those structures, each with a search for lower electronic states, in x2c-TZVPPall (quadruple zeta from K on) with added diffuse functions, and with no counterpoise correction. Open shells are unrestricted, and so is a singlet where that lowers it. Each species has the spin that is lowest in ωB97M-V, which is the main method. ωB97M(2) is a double hybrid. Its second-order term can fail badly for a partly filled d shell, above all in the first row.", "thermal_terms": "An ideal gas at 1 bar, of rigid rotors with PBE0-D3(BJ)'s unscaled harmonic vibrations. The entropy of modes under about 100 cm⁻¹ is damped by Grimme's formula. Only one conformer counts, so entropies and free energies of floppy molecules are rough. All the methods share these terms, and the spin–orbit shift.", "charges_and_bond_orders": "Intrinsic charges and spin populations come from the DFT code's own form of intrinsic atomic orbitals, and bond orders are Wiberg–Mayer indices in similar orbitals.", "spin_orbit_coupling": "Only degenerate radicals' first-order lowering is counted, from their PBE0 orbitals, or for a free atom from the DFT code's built-in PBE atom."}, "check_against_measurements": "On 25 measured binding enthalpies of neutral ligands (mostly CO on transition metals, and amines and ethers on group 13), ωB97M-V is off by a mean of 13 kJ/mol (12%), and misses the marks that were set beforehand. Its changes between like molecules are 52% off, and 23 of the 27 clear ones have the right sign. The other methods' mean errors are PBE0-D3(BJ) 14% (a miss), r²SCAN-D4 17% (a miss), ωB97M(2) 27% (a miss), CCSD(T) 9.9% on 18. CCSD(T)'s leaves out 2 cases with a free Cu atom or opposed spins, withheld by a rule made after this check showed that such values can be far off.", "check_of_the_search": "Of 139 random reactions that were searched again, with 2.5 times the effort and other random starts, 0 of 263 species and 2 of 32 saddles came out over 4 kJ/mol lower. The largest fall in a barrier was 41 kJ/mol (13%). The reaction enthalpies moved by a mean of 0.1 kJ/mol (0.04%). That leaves out 1 whose repeat hadn't ended.", "doubts": ["Some of these results are doubtful; see the notes after them."], "products_less_reactants": {"enthalpy_at_298_K_kJ_per_mol": {"ωB97M-V": 61.7, "PBE0-D3(BJ)": 59.4, "r²SCAN-D4": 63.2, "ωB97M(2)": 63.5}, "agreement": "The 4 values agree on its sign. They span 4 kJ/mol, or 7% of ωB97M-V's.", "no_value": {"CCSD(T)": "A run failed, or lacked memory."}, "its_parts_kJ_per_mol": {"ωB97M-V electronic energy": 66.5, "spin–orbit shift": 0.0, "PBE0-D3(BJ) zero-point energy": -2.2, "heating to 298 K": -2.7}, "PBE0-D3(BJ)_entropy_at_298_K_J_per_mol_K": 147, "ωB97M-V_Gibbs_energy_at_1_bar_kJ_per_mol": {"298 K": 18, "500 K": -15, "700 K": -47}, "D3(BJ)_dispersion's_part_of_PBE0's_value_kJ_per_mol": 16.5}, "the_broken_bond_in_PBE0-D3(BJ)": {"ligand": "py", "distances_Å": {"Co–N": 2.159}, "bond_order": 0.23, "relaxed_force_constant_N_per_m": 59, "ligand's_intrinsic_charge_e": 0.1, "ligand's_Bader_charge_e": 0.06, "electronic_energy_to_part_the_unrelaxed_fragments_kJ_per_mol": 77, "their_relaxation_afterwards_kJ_per_mol": {"the rest": -12, "the ligand": 0}}, "ceilings_on_the_rate": {"method": "A rough ceiling, as no path was searched: the equilibrium constant, times the rate at which the two products would rejoin if every collision of hard spheres 5 Å across did so, and at most kT/h. A barrier to rejoining, a change of spin or the need to line up makes the real rate lower, perhaps by powers of ten. It's the forward rate alone, in the high-pressure limit, so a small molecule at a reactor's pressure can be far slower, and a surface far faster. The rates aren't checked against measurements, and an error of 10 kJ/mol changes one 8-fold at 300 °C. The methods share their entropies, whose error can be tenfold too, and isn't in the spread.", "200 °C": {"log10_of_the_rate_per_s": {"ωB97M-V": 10.9, "PBE0-D3(BJ)": 11.1, "r²SCAN-D4": 10.7, "ωB97M(2)": 10.7}, "spread_across_methods_in_powers_of_ten": 0.5, "in_ωB97M-V": {"set_by": "the products' parting", "ΔH_kJ_per_mol": 59, "log10_of_the_prefactor_of_exp(−ΔH/RT)_per_s": 17.4}}, "300 °C": {"log10_of_the_rate_per_s": {"ωB97M-V": 12.1, "PBE0-D3(BJ)": 12.3, "r²SCAN-D4": 12.0, "ωB97M(2)": 11.9}, "spread_across_methods_in_powers_of_ten": 0.4, "in_ωB97M-V": {"set_by": "the products' parting", "ΔH_kJ_per_mol": 57, "log10_of_the_prefactor_of_exp(−ΔH/RT)_per_s": 17.3}}, "400 °C": {"log10_of_the_rate_per_s": {"ωB97M-V": 12.9, "PBE0-D3(BJ)": 13.1, "r²SCAN-D4": 12.8, "ωB97M(2)": 12.8}, "spread_across_methods_in_powers_of_ten": 0.3, "in_ωB97M-V": {"set_by": "the products' parting", "ΔH_kJ_per_mol": 55, "log10_of_the_prefactor_of_exp(−ΔH/RT)_per_s": 17.2}}}, "species": [{"species": "CoCp(CO)(py)", "name": "carbonyl(cyclopentadienyl)(pyridine)cobalt", "formula": "C11H10CoNO", "spin": "triplet", "⟨S²⟩_in_ωB97M-V": 2.054, "spins_tried": ["singlet", "triplet"], "electronic_energies_of_other_low_spins_over_this_one_kJ_per_mol": {"singlet": {"ωB97M-V": 5.1, "PBE0-D3(BJ)": 2.6, "r²SCAN-D4": -37.1, "ωB97M(2)": -134.0}}, "starts_relaxed": {"by the learned potential": 66, "by DFT, until clearly higher": 3}, "in_PBE0-D3(BJ)": {"bonds_to_the_centre": [{"ligand": "Cp", "count": 1, "binds": "by 5 of its 5 possible donor atoms", "distances_Å": {"Co–C": [2.196, 2.197, 2.23, 2.264, 2.264]}, "sum_of_those_bonds'_orders": 0.72, "ligand's_intrinsic_charge_e": -0.7}, {"ligand": "CO", "count": 1, "distances_Å": {"Co–C": 1.787}, "bond_order": 0.95, "relaxed_force_constant_N_per_m": 258, "ligand's_intrinsic_charge_e": -0.25}, {"ligand": "py", "count": 1, "distances_Å": {"Co–N": 2.159}, "bond_order": 0.23, "relaxed_force_constant_N_per_m": 59, "ligand's_intrinsic_charge_e": 0.1}], "angles_degrees": {"C–Co–Cp": [127], "C–Co–N": [102], "Cp–Co–N": [128]}, "centre's_charge_e": {"intrinsic": 0.86, "Bader": 0.79}, "centre's_intrinsic_spin_population": 1.92, "dipole_moment_D": 6.23, "highest_filled_level_eV": -4.78, "orbital_gap_eV": 2.99, "zero_point_energy_kJ_per_mol": 477.9, "entropy_at_298_K_J_per_mol_K": 499, "strongest_harmonic_infrared_bands_[cm⁻¹,km/mol]": [[719, 48], [779, 53], [789, 119], [1031, 43], [2067, 992]], "atoms_Å": "Co 0.000 0.000 0.000; C 0.525 -2.107 0.324; C -0.771 -2.042 -0.259; C -1.634 -1.417 0.669; C -0.872 -1.054 1.804; C 0.458 -1.490 1.594; H 1.390 -2.580 -0.118; H -1.055 -2.444 -1.219; H -2.682 -1.210 0.516; H -1.242 -0.550 2.683; H 1.273 -1.375 2.294; C -1.071 1.398 -0.303; O -1.892 2.191 -0.415; C 3.070 0.186 0.048; C 4.340 0.706 -0.124; C 4.472 1.985 -0.638; C 3.326 2.692 -0.959; C 2.096 2.094 -0.750; N 1.962 0.863 -0.256; H 2.920 -0.809 0.445; H 5.205 0.113 0.142; H 5.452 2.423 -0.787; H 3.375 3.694 -1.362; H 1.174 2.615 -0.980"}}, {"species": "CoCp(CO)", "name": "carbonyl(cyclopentadienyl)cobalt", "formula": "C6H5CoO", "spin": "triplet", "⟨S²⟩_in_ωB97M-V": 2.032, "spins_tried": ["singlet", "triplet"], "electronic_energies_of_other_low_spins_over_this_one_kJ_per_mol": {"broken-symmetry singlet (a mixture of spins, with ⟨S²⟩ = 0.99 in ωB97M-V)": {"ωB97M-V": 54.7, "PBE0-D3(BJ)": 51.3, "r²SCAN-D4": 46.6, "ωB97M(2)": 26.5}}, "starts_relaxed": {"by the learned potential": 46, "by DFT, until clearly higher": 2}, "in_PBE0-D3(BJ)": {"bonds_to_the_centre": [{"ligand": "Cp", "count": 1, "binds": "by 5 of its 5 possible donor atoms", "distances_Å": {"Co–C": [2.099, 2.143, 2.143, 2.21, 2.21]}, "sum_of_those_bonds'_orders": 0.86, "ligand's_intrinsic_charge_e": -0.66}, {"ligand": "CO", "count": 1, "distances_Å": {"Co–C": 1.77}, "bond_order": 0.97, "relaxed_force_constant_N_per_m": 302, "ligand's_intrinsic_charge_e": -0.18}], "angles_degrees": {"C–Co–Cp": [139]}, "centre's_charge_e": {"intrinsic": 0.84, "Bader": 0.7}, "centre's_intrinsic_spin_population": 1.93, "dipole_moment_D": 1.11, "highest_filled_level_eV": -6.14, "orbital_gap_eV": 4.41, "zero_point_energy_kJ_per_mol": 241.5, "entropy_at_298_K_J_per_mol_K": 366, "strongest_harmonic_infrared_bands_[cm⁻¹,km/mol]": [[529, 24], [806, 78], [815, 26], [1028, 41], [2118, 1135]], "atoms_Å": "Co 0.000 0.000 0.000; C -2.056 0.420 0.051; C -1.774 -0.519 1.085; C -1.314 -1.710 0.483; C -1.310 -1.521 -0.924; C -1.768 -0.213 -1.192; H -2.470 1.408 0.183; H -1.896 -0.351 2.144; H -1.008 -2.604 1.003; H -1.001 -2.246 -1.661; H -1.885 0.229 -2.170; C 1.683 -0.542 -0.069; O 2.734 -0.984 -0.126"}}, {"species": "pyridine", "name": "pyridine", "formula": "C5H5N", "smiles": "c1ccncc1", "spin": "singlet"}], "notes_on_the_results": {"doubts": ["The methods disagree on the spin of CoCp(CO)(py): the singlet is lower in r²SCAN-D4 and ωB97M(2). Every value is for the triplet."]}, "run_times": ["search over shapes, conformers and spins, with the learned potential OrbMol-v2, 3 runs (11 to 24 atoms): 12 to 387 s each on 4 vCPUs (AMD EPYC).", "PBE0-D3(BJ) relaxations and vibrations, in the DFT code (24 atoms): 2,036 s on 16 vCPUs (AMD EPYC).", "single points in four functionals, with PBE0's charges and bond orders, in the DFT code, 2 runs (24 atoms): 443 to 872 s each on 16 vCPUs (AMD EPYC).", "PBE0-D3(BJ) relaxations and vibrations, in the DFT code (13 atoms): 352 s on 8 vCPUs (AMD EPYC).", "single points in four functionals, with PBE0's charges and bond orders, in the DFT code, 2 runs (13 atoms): 175 to 320 s each on 8 vCPUs (AMD EPYC).", "PBE0-D3(BJ) relaxations and vibrations, in the DFT code (11 atoms): 23 s on 4 vCPUs (AMD EPYC).", "single points in four functionals, with PBE0's charges and bond orders, in the DFT code (11 atoms): 44 s on 4 vCPUs (AMD EPYC).", "CCSD(T), not tried on CPUs once it had given no value on a GPU: 1 s on 4 vCPUs (AMD EPYC).", "CCSD(T) in a triple-zeta basis, and MP2 in a quadruple-zeta one, in the DFT code, in which at least one calculation stopped for want of memory (13 atoms): 316 s on 16 vCPUs (AMD EPYC).", "CCSD(T) in a triple-zeta basis, and MP2 in a quadruple-zeta one, in the DFT code (13 atoms): 749 s on 32 vCPUs (AMD EPYC).", "CCSD(T) in a triple-zeta basis, and MP2 in a quadruple-zeta one, in the DFT code (11 atoms): 17 s on 16 vCPUs (AMD EPYC).", "PBE0-D3(BJ) single points of the two unrelaxed fragments, in the DFT code (13 atoms): 29 s on 8 vCPUs (AMD EPYC)."]}